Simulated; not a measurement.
{"title": "Ni dissolved in AuAl₂", "series": ["Guests in AuAl₂, on the Al site", "Guests in AuAl₂, on the Au site", "Ni in intermetallic compounds, on a host atom's site"], "method": "Plane-wave PAW DFT in our DFT code, in a neutral periodic cell of the ideal crystal, of fixed size, at 0 K, with no zero-point energy or spin–orbit coupling. The learned potential PET-MAD-S 1.6 proposed starting structures, and gives none of the values. r²SCAN relaxed them with quicker settings: a 2×2×2 k-mesh, a smearing of 0.2 eV, coarser grids, larger cores for a host's late metals, and plane waves that fade out around 390 eV. r²SCAN's energies are single points at those structures, on a 6×6×6 mesh (interpolated from a coarser one) with that cutoff at 510 eV and a search for lower electronic and magnetic states, and are extrapolated from a smearing of 0.1 eV to none. PBEsol, RPBE and optB86b-vdW gave single points on the coarse mesh, with spin only where r²SCAN has moments and with those structures stretched to each one's own lattice, and take r²SCAN's correction for the mesh.", "definitions": "A solution energy is that of putting one guest atom in the crystal, and is positive where that costs energy. The guest comes from face-centred cubic Ni, whose atoms' moments, in μB, are 0.7 in r²SCAN, 0.6 in PBEsol, 0.7 in RPBE and 0.6 in optB86b-vdW. A removed host atom goes to a reservoir at either of two limits. Each is where the host meets that pure element (face-centred cubic Au; face-centred cubic Al) or, if that comes first, where the other element's vacancies cost nothing. Each method has its own limits, which are named as in r²SCAN. These are outer bounds, which ignore antisites, the host's other compounds and any that the guest would form. A relaxation volume is by how much the defect would swell a free crystal, from the cell's pressure. The strain energy is roughly what that swelling would take off the solution energy, and hasn't been taken off. A route's highest saddle includes the making of any vacancy, and so is its activation energy in equilibrium, along its easiest direction. Routes and sites that aren't listed aren't compared, and may be lower.", "known_errors": "These solution energies haven't been checked against measurements. In compounds, activation energies were on average 51% off the measured ones, and 9 of 10 were too high. That misses our mark for the values. In tests, a final mesh 1.6 times as dense moved 9 solution energies by 0.03 eV on average (0.9% of their size, and 0.06 eV at most). Cells of twice the size moved 15 solution energies by 0.05 eV on average (1.4% of their size, and 0.19 eV at most). VASP in our DFT code's place moved 9 solution energies by 0.01 eV on average (0.3% of their size, and 0.03 eV at most).", "doubts": ["Some of these results are doubtful; see the notes after them."], "host": {"name": "AuAl₂", "structure": "fluorite", "space_group": "Fm-3m (225)", "r²SCAN lattice constants, Å": [6.012, 6.012, 6.012], "r²SCAN bulk modulus, GPa": 118, "supercell": "96 sites, at least 12.02 Å from their images", "formation energy, eV per atom": {"r²SCAN": -0.48, "PBEsol": -0.45, "RPBE": -0.42, "optB86b-vdW": -0.44}, "r²SCAN mean Bader charges, e": {"Au": -3.81, "Al": 1.9}, "r²SCAN chemical potentials, in eV from the pure elements'": {"Au-rich": {"Au": 0.0, "Al": -0.73}, "Al-rich": {"Au": -1.45, "Al": 0.0}}}, "sites": {"on the Au site": {"solution energy, eV": {"against pure Au": {"r²SCAN": 0.04, "PBEsol": -0.04, "RPBE": -0.19, "optB86b-vdW": -0.18}, "Au-rich": {"r²SCAN": 0.04, "PBEsol": -0.04, "RPBE": -0.19, "optB86b-vdW": -0.18}, "Al-rich": {"r²SCAN": -1.41, "PBEsol": -1.4, "RPBE": -1.44, "optB86b-vdW": -1.5}}, "agreement": "r²SCAN, PBEsol, RPBE and optB86b-vdW put its value against pure Au from -0.19 to 0.04 eV, and differ on its sign.", "in r²SCAN": {"guest's nearest atoms' distances, Å": {"Al": [2.45, 2.45, 2.45, 2.45, 2.45, 2.45, 2.45, 2.45]}, "guest's Bader charge, e": -3.92, "guest's Bader volume, Å³": 32.2, "guest's moment, μB": 0.0, "relaxation volume, Å³": -9.0, "those distances in the perfect crystal, Å": {"Al": [2.6, 2.6, 2.6, 2.6, 2.6, 2.6, 2.6, 2.6]}, "guest's distance from the site, Å": 0.0, "largest move of a host atom, Å": 0.15, "strain energy of the fixed cell, eV": 0.02, "atoms around the guest (x y z from it, Å)": "Al -1.42 -1.42 1.42; Al 1.42 -1.42 -1.42; Al -1.42 -1.42 -1.42; Al 1.42 1.42 1.42; Al 1.42 -1.42 1.42; Al -1.42 1.42 -1.42; Al 1.42 1.42 -1.42; Al -1.42 1.42 1.42"}}, "on the Al site": {"solution energy, eV": {"against pure Al": {"r²SCAN": 1.36, "PBEsol": 1.2, "RPBE": 0.96, "optB86b-vdW": 1.11}, "Au-rich": {"r²SCAN": 0.63, "PBEsol": 0.53, "RPBE": 0.33, "optB86b-vdW": 0.45}, "Al-rich": {"r²SCAN": 1.36, "PBEsol": 1.2, "RPBE": 0.96, "optB86b-vdW": 1.11}}, "agreement": "r²SCAN, PBEsol, RPBE and optB86b-vdW put its value against pure Al from 0.96 to 1.36 eV, a spread of 29% of r²SCAN's value.", "in r²SCAN": {"guest's nearest atoms' distances, Å": {"Au": [2.62, 2.62, 2.62, 2.62], "Al": [2.95, 2.95, 2.95, 2.95, 2.95, 2.95]}, "guest's Bader charge, e": 0.08, "guest's Bader volume, Å³": 15.1, "guest's moment, μB": 0.0, "relaxation volume, Å³": -3.7, "those distances in the perfect crystal, Å": {"Au": [2.6, 2.6, 2.6, 2.6], "Al": [3.01, 3.01, 3.01, 3.01, 3.01, 3.01]}, "guest's distance from the site, Å": 0.0, "largest move of a host atom, Å": 0.05, "strain energy of the fixed cell, eV": 0.0, "atoms around the guest (x y z from it, Å)": "Au -1.51 -1.51 1.51; Au -1.51 1.51 -1.51; Au 1.51 -1.51 -1.51; Au 1.51 1.51 1.51; Al -2.95 0.00 0.00; Al 0.00 0.00 -2.95; Al 0.00 -2.95 0.00; Al 0.00 2.95 0.00; Al 0.00 0.00 2.95; Al 2.95 0.00 0.00"}}}, "compared": {"Au-rich": {"lowest of these sites": {"r²SCAN": "Au site", "PBEsol": "Au site", "RPBE": "Au site", "optB86b-vdW": "Au site"}, "each route's highest saddle over the guest on its lowest site, eV": {"by Al vacancies": {"r²SCAN": 2.51, "PBEsol": 2.46, "RPBE": 1.93, "optB86b-vdW": 2.35}}}, "Al-rich": {"lowest of these sites": {"r²SCAN": "Au site", "PBEsol": "Au site", "RPBE": "Au site", "optB86b-vdW": "Au site"}, "each route's highest saddle over the guest on its lowest site, eV": {"by Al vacancies": {"r²SCAN": 5.42, "PBEsol": 5.18, "RPBE": 4.44, "optB86b-vdW": 4.99}}}}, "notes_on_the_results": {"doubts": ["The route by Al vacancies has doubts, which its own record lists."]}, "run_times": ["r²SCAN relaxation of the perfect supercell, in our DFT code (96 atoms): 43 s on 16 vCPUs (AMD EPYC).", "r²SCAN single points at the full cutoff, on the fine mesh with a search for lower electronic states, and on the coarse mesh, in our DFT code, 3 runs (96 atoms): 32 to 37 s each on one H100.", "single points in PBEsol, RPBE, optB86b-vdW, in our DFT code, 3 runs (96 atoms): 10 to 13 s each on one H100.", "relaxations of a reference crystal or molecule in each functional, in our DFT code, 8 runs (1 to 3 atoms): 6 to 23 s each on 8 vCPUs (AMD EPYC, AMD EPYC 9755, Intel Xeon).", "a search for single sites' forms with the learned potential PET-MAD-S 1.6, which only proposes structures, 2 runs (96 atoms): 61 to 129 s each on 4 vCPUs (AMD EPYC, Intel Xeon).", "r²SCAN relaxations of one site, in our DFT code, 2 runs (96 atoms): 147 to 269 s each on 8 vCPUs (AMD EPYC 9755, Intel Xeon 6975P-C)."]}